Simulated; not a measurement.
{"formula": "La4SiAsSe2", "space_group": "P2/m", "property": "orbital make-up of the electronic states", "method": {"name": "r²SCAN+rVV10, with Löwdin's projections of the states", "program": "our DFT code", "known_error": "In our tests on 61 crystals, our DFT code and VASP agreed within 0.05 eV on a centre and 1 point on a share nine times in ten, but another choice of orbitals often changes a share by 10 to 60% of itself, and typically moves a centre by 0.1 eV, or by 0.3 for an early metal's d and 0.7 for a metal's p."}, "notes": ["Our DFT code projects the states on free atoms' orbitals, made orthogonal by Löwdin's method, and our own script averages over energy, so counts and shares are approximate.", "A shell's centre is the mean energy of the middle 80% of its filled states, over all its element's atoms, and its marks are the means around their 10% and 90% points. Its count includes its share of the bonds, so a formally empty shell has one too.", "Energies are from the Fermi level, and states are counted down to −12 eV, or −17 for La 5d, Si 3p, As 4s, As 4p and Se 4p. A shell may have gaps between its marks, so its centre is a mean and needn't be a level. Weight in a distant band can pull a mark far out, and the centre too.", "Densities of states are of both spins, and are converged to about 5%, except beside narrow peaks and in dips. Those at the Fermi level are averaged over about 0.1 eV, so beside a steep edge they take in its tail.", "The rest of the states lies in shells that aren't named, such as most elements' outer s, or in no orbital, as between the atoms. Most metals' empty p shells aren't projected on, so their neighbours' counts and shares take in part of that weight.", "The d shell of La is wide enough to take in part of the neighbours' states, so its weight in the filled states and at the Fermi level can be too high.", "The f shell of La is empty in the free atom, so its count is mixed in from other states, and its weight in the filled states and at the Fermi level depends much on the projection.", "These states are calculated without spin–orbit coupling, which would split Se 4p."], "structure": {"cell": {"a": 7.544, "b": 4.353, "c": 7.548, "beta": 109.47}, "sites": [["La", "2m", 0.2506, 0, 0.7607], ["La", "2n", 0.2448, 0.5, 0.2402], ["Si", "1a", 0, 0, 0], ["As", "1e", 0.5, 0.5, 0], ["Se", "1f", 0, 0.5, 0.5], ["Se", "1g", 0.5, 0, 0.5]], "relaxed_in": "r²SCAN+rVV10", "starting_structure": "a calculated one from the Alexandria database"}, "values": {"filled_shells": {"La 5d": {"electrons_per_atom": 2.0, "centre_eV": null, "lower_mark_eV": null, "upper_mark_eV": -0.7}, "La 4f": {"electrons_per_atom": 0.2, "centre_eV": -2.08, "lower_mark_eV": -4.4, "upper_mark_eV": -0.5}, "Si 3p": {"electrons_per_atom": 3.0, "centre_eV": -1.28, "lower_mark_eV": -1.9, "upper_mark_eV": -0.9}, "As 4s": {"electrons_per_atom": 1.5, "centre_eV": -10.39, "lower_mark_eV": -10.4, "upper_mark_eV": -10.3}, "As 4p": {"electrons_per_atom": 3.8, "centre_eV": -2.4, "lower_mark_eV": -3.1, "upper_mark_eV": -2.0}, "Se 4p": {"electrons_per_atom": 4.5, "centre_eV": -3.98, "lower_mark_eV": -4.5, "upper_mark_eV": -3.1}}, "states_at_the_fermi_level_per_eV_per_atom": 0.27, "mean_states_per_eV_per_atom_in_ranges_from_the_fermi_level": {"−1.5 to 0 eV": 0.54, "−0.3 to 0 eV": 0.23, "0 to 0.3 eV": 0.38, "0 to 1.5 eV": 0.65}, "shares_at_the_fermi_level_percent": {"La 5d": 73, "La 4f": 11, "Si 3p": 6, "Se 4p": 4, "As 4p": 2, "the rest": 4}, "states_at_the_fermi_level_per_eV_per_atom_of_its_element": {"La 5d": 0.4, "La 4f": 0.058, "Si 3p": 0.13, "As 4s": 0.001, "As 4p": 0.053, "Se 4p": 0.047}}, "ground_state": {"method": "r²SCAN+rVV10", "program": "our DFT code", "energy_above_hull_meV_per_atom": 8, "magnetic_order": "none"}, "notes_on_the_results": {"notes": ["Part of La 5d lies far down, among the s bands, which pull its lower mark down to −7.8 eV, and can pull its centre too, which comes out at −2.74 eV, so neither is given as a value.", "Within 1.5 eV of the Fermi level the density of states, per eV and atom and averaged over about 0.1 eV, is highest (1.46) at −1.30 eV. It stays above half of that from −1.53 to −1.02 eV, which reaches beyond those 1.5 eV. Within 1.5 eV of the Fermi level it is lowest (0.086) at −0.65 eV."]}, "run_times": {"this_property": ["Our DFT code, r²SCAN+rVV10 single point with density of states (8 atoms, 200 k-points, 1,215-point k-mesh for the density of states): 30 s on 16 vCPUs (AMD EPYC)."]}}